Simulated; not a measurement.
{"formula": "K3Li2RhF9", "space_group": "P-3m1", "property": "orbital make-up of the electronic states", "method": {"name": "r²SCAN, with Löwdin's projections of the states", "program": "our DFT code", "known_error": "In our tests on 61 crystals, our DFT code and VASP agreed within 0.05 eV on a centre and 1 point on a share nine times in ten, but another choice of orbitals often changes a share by 10 to 60% of itself, and typically moves a centre by 0.1 eV, or by 0.3 for an early metal's d and 0.7 for a metal's p."}, "notes": ["Our DFT code projects the states on free atoms' orbitals, made orthogonal by Löwdin's method, and our own script averages over energy, so counts and shares are approximate.", "A shell's centre is the mean energy of the middle 80% of its filled states, over all its element's atoms, and its marks are the means around their 10% and 90% points. Its count includes its share of the bonds, so a formally empty shell has one too.", "What a shell has below the lowest energy that is counted, as in the 2s bands of N, O and F, is left out, so its count can be short.", "Energies are from the valence-band top, and states are counted down to −12 eV, or −17 for K 3p. A shell may have gaps between its marks, so its centre is a mean and needn't be a level. Weight in a distant band can pull a mark far out, and the centre too.", "The shares of the highest filled and the lowest empty state are means over any states that are degenerate with them. Those within 0.3 eV can differ, since a flatter band nearby can outweigh that state.", "The rest of the states lies in shells that aren't named, such as most elements' outer s, or in no orbital, as between the atoms. Most metals' empty p shells aren't projected on, so their neighbours' counts and shares take in part of that weight.", "The remaining notes are on the crystal's structure and ground state.", "r²SCAN can choose the wrong magnetic order, or give one to a crystal that really has none."], "caution": "The crystal's structure or ground state is in some doubt; see the notes after the results.", "values": {"filled_shells": {"K 3p": {"electrons_per_atom": 6.0, "centre_eV": -10.6, "lower_mark_eV": -10.7, "upper_mark_eV": -10.4}, "Rh 4d": {"electrons_per_atom": 6.7, "centre_eV": -3.37, "lower_mark_eV": -6.2, "upper_mark_eV": -0.1}, "F 2p": {"electrons_per_atom": 5.7, "centre_eV": -2.7, "lower_mark_eV": -5.3, "upper_mark_eV": -0.7}}, "shares_within_0.3_eV_of_the_valence_band_top_percent": {"Rh 4d": 60, "F 2p": 38, "the rest": 2}, "shares_within_0.3_eV_of_the_conduction_band_bottom_percent": {"Rh 4d": 67, "F 2p": 32, "the rest": 2}, "shares_of_the_highest_filled_state_percent": {"Rh 4d": 59, "F 2p": 40, "the rest": 1}, "shares_of_the_lowest_empty_state_percent": {"Rh 4d": 68, "F 2p": 30, "the rest": 2}, "other_spins_edge_below_the_valence_band_top_eV": 0.33, "other_spins_edge_above_the_conduction_band_bottom_eV": 2.29, "top_and_bottom_have_opposite_spins": false}, "structure": {"cell": {"a": 5.696, "c": 7.161}, "sites": [["K", "1a", 0, 0, 0], ["K", "2d", "1/3", "2/3", 0.2975], ["Li", "2d", "1/3", "2/3", 0.8875], ["Rh", "1b", 0, 0, 0.5], ["F", "3e", 0.5, 0, 0], ["F", "6i", 0.1594, 0.8406, 0.6533]], "relaxed_in": "r²SCAN", "starting_structure": "a calculated one from the Alexandria database"}, "ground_state": {"method": "r²SCAN", "program": "our DFT code", "energy_above_hull_meV_per_atom": 21, "magnetic_order": "ferromagnetic", "kind_of_order_is_decided_in_this_method": false}, "notes_on_the_results": {"notes": ["The highest energy at which K 3p holds most of the states is −10.33 eV, and the next band begins 3.85 eV above that.", "The remaining notes are on the crystal's structure and ground state.", "The magnetic order is undecided, since the lowest states are too close to rank with confidence.", "A distortion to a lower symmetry strains the crystal by up to 0.4% and shifts atoms by up to 0.01 Å, which is averaged out in the structure that is given.", "Without a U, the gap in r²SCAN of a compound with moments on an open d shell can be several times too narrow.", "The ground state leaves out spin–orbit coupling, which is strong on Rh, and can change or remove the moments, and with them the order and any gap."]}, "run_times": {"this_property": ["Our DFT code, r²SCAN single point with density of states (15 atoms, 144 k-points, 968-point k-mesh for the density of states, spin-polarised): 78 s on 16 vCPUs (Intel Xeon)."]}}